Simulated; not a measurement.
{"formula": "YbAu4", "space_group": "I4/m", "property": "a calculation that gave no result", "of": {"calculation": "a metal's optical spectrum", "settings": {"wavelength": 633, "thickness": 10, "windows": true}}, "method": {"name": "a metal's optical spectrum, for the crystal as relaxed in r²SCAN", "program": "dft"}, "notes": ["The remaining notes are on the crystal's structure and ground state.", "r²SCAN binds trivalent Yb too weakly, by about 0.6 eV for each Yb atom beyond its usual error, and divalent YbCl₂ by 0.4, in our tests against measurement. It also puts Yb's filled 4f levels too high, which narrows the gap of a compound of divalent Yb or closes it."], "caution": "The crystal's structure or ground state is in some doubt; see the notes after the results.", "structure": {"cell": {"a": 6.684, "c": 4.267}, "sites": [["Yb", "2a", 0, 0, 0], ["Au", "8h", 0.1981, 0.4064, 0]], "relaxed_in": "r²SCAN", "starting_structure": "a measured one from the Crystallography Open Database"}, "ground_state": {"method": "r²SCAN", "program": "dft", "energy_above_hull_meV_per_atom": 1, "magnetic_order": "antiferromagnetic"}, "notes_on_the_results": {"notes": ["The electrons did not reach self-consistency.", "The remaining notes are on the crystal's structure and ground state.", "Its volume ends 5% larger than in the measured structure from which it began, which is beyond the usual error.", "DFT often gives a metal weak moments that the real one lacks, so this one's may not be real.", "Spin–orbit coupling takes the ground state's density of states at the Fermi level from 0.95 to 1.65 per eV per atom. So large a change may come from a sharp peak, and is then unreliable.", "Spin–orbit coupling takes the ground state's largest spin moment from 0.34 to 0.21 μB."]}, "run_times": {"this_calculation": ["r²SCAN single point with independent-particle optics, with its SCF unconverged, 2 runs (10 atoms, 720 k-points, 66 empty bands, spin-polarised): 5.8 to 12 min each on 16 vCPUs (AMD EPYC).", "r²SCAN single point with independent-particle optics, with its SCF unconverged (10 atoms, 720 k-points, 66 empty bands, spin-polarised): 2.6 h on 32 vCPUs (Intel Xeon).", "Together these used 87 vCPU-hours."]}}